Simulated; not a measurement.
{"formula": "C12H10CdN2O8", "space_group": "P2/c", "property": "point defect", "of": {"defect": "Cd vacancy"}, "method": {"name": "r²SCAN+rVV10 supercell at one k-point, searched from several starting structures in PBEsol, corrected for its size, and set against HSE06's band edges", "program": "VASP 6.6.1, with our DFT code for the band edges and the permittivity, and pydefect 0.10.1 for the correction"}, "notes": ["Charges from +2 to −2 were calculated, in a supercell of 132 atoms whose images lie 11.0 Å apart. There, at one mean-value k-point, away from Γ, VASP relaxed twelve defect structures with PBEsol, and then, with r²SCAN+rVV10, the best at each charge that the defect held. A relaxation stops, often at its first step in the second functional, once it is predicted to gain under 4 meV more in the first or 8 meV in the second, and that gain is counted. One that runs out of steps may have up to 50 meV left. The size correction (after Kumagai and Oba) uses a static permittivity of 4.0 to 4.6 by axis.", "Two or more of the vacancy's holes can bond the anions around it in many ways, and the search began from few of those. In our tests on cations' vacancies a wider one lowered some states by over 1 eV, and changed the stable charges of 25 of 38, mostly by adding a positive one low in the gap. So at the charges that hold that many holes the energy may be too high, and a stable charge or a level may be missing or wrong.", "The remaining notes are on the crystal's structure and ground state.", "The gap in r²SCAN+rVV10 is typically 20 to 30% too narrow, by our tests."], "caution": "Some of these results are doubtful; see the notes after them.", "values": {"host_band_gap_eV": 3.53, "stable_charges": [0, -1, -2], "further_charges_may_be_stable": true, "transition_levels": [{"charges": "0/-1", "above_valence_band_eV": null, "below_conduction_band_eV": null}, {"charges": "-1/-2", "above_valence_band_eV": null, "below_conduction_band_eV": null}], "formation_energy_with_fermi_level_at_valence_band_top_eV": {"0": null, "-1": null, "-2": 8.42}, "formation_energy_with_fermi_level_in_mid_gap_eV": null, "growth_for_these_energies": {"chemical_potentials_from_elements_at_0_K_eV": {"Cd": -0.64}, "in_equilibrium_with": ["the phases into which the crystal would decompose, in its place", "elemental C", "solid CdCO₃ from the Materials Project", "solid (NH₄)₄(CO₃)(HCO₃)₂·H₂O from the Materials Project", "solid H₂O from the Materials Project", "solid NH₄HCO₃ from the Materials Project"]}, "unpaired_electrons": {"-1": 1, "-2": 0}}, "structure": {"cell": {"a": 8.299, "b": 7.274, "c": 10.585, "beta": 93.49}, "sites": [["N", "4g", 0.3508, 0.131, 0.1302], ["H", "4g", 0.0816, 0.2535, 0.5337], ["H", "4g", 0.1197, 0.1005, 0.6403], ["H", "4g", 0.2014, 0.071, 0.9725], ["H", "4g", 0.3559, 0.3565, 0.5916], ["H", "4g", 0.3853, 0.2082, 0.8222], ["Cd", "2e", 0, 0.5786, 0.25], ["C", "4g", 0.2555, 0.3874, 0.3465], ["C", "4g", 0.3155, 0.1327, 0.0033], ["C", "4g", 0.4042, 0.2921, 0.3996], ["C", "4g", 0.4191, 0.2116, 0.9226], ["C", "4g", 0.4377, 0.2908, 0.5297], ["C", "4g", 0.488, 0.2137, 0.1806], ["O", "4g", 0.0405, 0.1951, 0.6095], ["O", "4g", 0.1315, 0.388, 0.41], ["O", "4g", 0.253, 0.0512, 0.2042], ["O", "4g", 0.2604, 0.4717, 0.2428]], "relaxed_in": "r²SCAN+rVV10", "starting_structure": "a measured one from the Crystallography Open Database"}, "ground_state": {"method": "r²SCAN+rVV10", "program": "our DFT code", "energy_above_hull_meV_per_atom": 294, "magnetic_order": "none"}, "notes_on_the_results": {"notes": ["Aligned by the mean electrostatic potential, HSE06's valence-band top lies 0.46 eV below r²SCAN+rVV10's, and its conduction-band bottom 0.39 eV above r²SCAN+rVV10's, whose gap is 2.68 eV with the supercell's settings. Unless it is said below, a deep level stays put while those edges move, so its depth changes by that edge's shift.", "The level (0/−1) isn't given: a further hole may well be held like the one before it, but this method can't show how deeply. It isn't known whether the defect can turn positive. It isn't clear whether one of its orbitals shifts with a band edge from r²SCAN to HSE06, which leaves its level (−1/−2) unsettled.", "At a charge of −1, with one unpaired electron and 40% of the atoms' spin on two O, its 6 nearest O (at first 2.26 to 2.40 Å away) move by 0.1 to 0.5 Å outwards, its 2 nearest C (at first 2.69 Å away) move by under 0.05 Å on average, and its 2 nearest H (at first 2.72 Å away) move about 0.1 Å inwards. At a charge of −2, its 6 nearest O (at first 2.26 to 2.40 Å away) move by 0.1 to 0.5 Å outwards, its 2 nearest C (at first 2.69 Å away) move by under 0.05 Å on average, and its 2 nearest H (at first 2.72 Å away) move about 0.15 Å inwards.", "By these energies the crystal can't form from H₂, N₂ and O₂ at 1000 K and 1 bar (−0.71 eV for H, −1.03 eV for N and −1.10 eV for O), so, of the growths that its competing phases allow, the one that needs the least of those gases is taken, whether or not it is the best. These energies put the crystal 294 meV per atom above its competing phases of other formulas, so it is taken as level with them, which narrows the chemical potentials' range or fixes them.", "At a charge of −2 the defect can capture a hole from the valence-band top, which frees 1.77 eV. Its luminescence isn't settled, since its level (−1/−2) turns on whether one of its orbitals moves with a band edge, which is in doubt, so these numbers are only for information. The atoms then move, by 1.6 amu^½ Å in mass-weighted distance, and give 0.28 eV to phonons, so the emission peaks at 1.49 eV. Of that relaxation, 0.17 eV is the correction for the cell's size, mostly for the ions' polarisation beyond it. The motion and its forces are only those within the cell. By the forces that set off that motion, the phonons' mean energy is 123 meV, and so the Huang–Rhys factor is 2.3. That makes the band 0.44 eV wide at half its height in the cold, and 0.44 eV at 300 K. The two states' parabolas cross 2.0 eV up, which is the classical barrier to capture without light. Any error in HSE06's gap passes into these energies.", "These further numbers aren't settled. By r²SCAN+rVV10's own states, at 0, −1 and −2, (0/−1) lies 0.05 eV inside the valence band. A carrier in a wide orbital is counted from its band edge there, and moves with it from r²SCAN to HSE06. The energy of so spread a hole depends on the cell. At its one k-point, the perfect crystal's highest filled level lies 0.05 eV below the valence-band top.", "These numbers aren't settled, and are only for information. With the Fermi level at the valence-band top, the formation energy came out at 6.40 eV or less at a charge of 0 and 6.65 eV at −1. A bound isn't a run's energy, but that of the next charge with a weakly bound carrier added. Counted from the valence-band top, the runs put the level (−1/−2) at 1.77 eV. In mid-gap the formation energy came out at 4.89 eV.", "No growth is in equilibrium with so unstable a crystal. Its own atoms' chemical potentials are on average 0.29 eV higher than those that are used, and one element's may be many times that, which would shift the formation energies, but not the levels.", "The size correction reaches 1.9 eV, so the energy at a charge of −2 is less sure. HSE06 often makes so wide a gap too narrow, by a few tenths of an eV or, in the widest, by over 2 eV, so levels may lie further from one edge or both than is given, and one just inside the true gap may be missed. The edges' error also passes into the formation energies of charged states, and of those with a shallow or localised carrier.", "The remaining notes are on the crystal's structure and ground state.", "Its volume ends 6% smaller than in the measured structure from which it began. The calculation leaves out thermal and zero-point expansion."], "on_the_method": {"known_error": "This sort of defect wasn't checked systematically, but donors' levels deeper than 0.1 eV were 0.4 eV from measured ones on average, and anion vacancies' 0.6 eV; formation energies were 0.5 eV off for Schottky and Frenkel pairs, nearly all in halides, and a like calculation of neutral oxygen vacancies was 0.8 eV off."}}, "run_times": {"this_property": ["Our DFT code, r²SCAN single point, 2 runs (66 atoms): 14 s (18 k-points) and 15 s (75 k-points) on 16 vCPUs (AMD EPYC).", "Our DFT code, r²SCAN single point with band energies, 4 runs (66 atoms): from 11 s (18 k-points, bands at 10 k-points) to 20 s (18 k-points, bands at 46 k-points) on 16 vCPUs, summing to 62 s.", "Our DFT code, HSE06 single point with band energies (66 atoms, 18 k-points, bands at 3 k-points): 5.5 min on 32 vCPUs (Intel Xeon).", "Our DFT code, r²SCAN DFPT Γ-point phonons, permittivity and Born charges with their ground state (66 atoms, 24 k-points, further k-points of its own for the field's response): 4.6 min on 16 vCPUs (Intel Xeon).", "pydefect, finite-size charge corrections, 13 runs: 2 to 4 s each on 4 vCPUs, summing to 31 s.", "Its runs, timed or not, include those on the perfect crystal, and any on an element, but not those behind its hull of competing phases."]}}